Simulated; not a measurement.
{"formula": "LiTaO2", "space_group": "P6_3/mmc", "property": "surface energy and band edges", "of": {"face": "(1 0 -1 0)", "termination": "Ta (out of TaO2), with 2 O (out of TaO2) at 0.83 Å and 2 Li at 1.67 Å beneath it as cut"}, "method": {"name": "r²SCAN on a slab, with HSE06 for the band edges that are marked so", "program": "dft", "known_error": "In our tests on ten faces, ionisation energies were on average 0.4 eV off in HSE06 and 0.8 in r²SCAN, and up to 1.1 and 1.7 too low (MgO), and seven faces' affinities 0.3 and 0.4 eV off on average, and up to 0.9 and 1.2; the surface energy is untested."}, "notes": ["Those differ slightly, which adds to the error of any difference between the runs, and can by itself fail a check.", "The band edges given are the crystal's own.", "The surface stress is rough: in our test on one face of a metal, it went from 0.8 to 1.9 N/m with the mesh and the thickness.", "The cut isn't flat, but goes round some atoms.", "The cut breaks 13.2 Li–O (2.11 Å), 13.2 Ta–O (2.14 Å) and 13.2 Ta–Ta (2.89 Å) bonds per nm², for the two new faces together.", "The slab is bare and stoichiometric. A learned potential (PET-OMat) chose its cut and starting positions, from which r²SCAN relaxed it, with its middle held. A reconstruction may have been missed.", "The remaining notes are on the crystal's structure and ground state.", "The gap in r²SCAN is typically 20 to 30% too narrow, by our tests.", "With spin–orbit coupling a gap in r²SCAN is usually too narrow, so it needn't be nearer the real one than the gap without."], "caution": "Some of these results are doubtful; see the notes after them.", "structure": {"cell": {"a": 2.891, "c": 10.48}, "sites": [["Li", "2a", 0, 0, 0], ["Ta", "2c", "1/3", "2/3", 0.25], ["O", "4f", "1/3", "2/3", 0.6227]], "relaxed_in": "r²SCAN", "starting_structure": "a calculated one from the Alexandria database", "slab": {"atoms": 56, "thickness_A": 17.5, "surface_cell": {"a": 2.89, "b": 10.48, "gamma": 90.0}}}, "values": {"surface_energy_J_per_m2": 1.91, "ionisation_energy_eV": 4.0, "electron_affinity_eV": 1.87, "ionisation_energy_hse06_eV": 4.19, "electron_affinity_hse06_eV": 1.49, "work_function_eV": 3.53, "gap_at_face_eV": 0.0, "tensile_surface_stress_averaged_over_directions_N_per_m": 3.0, "outer_atoms_move_out_from_slab_middle_A": {"Ta": -0.08}}, "ground_state": {"method": "r²SCAN", "program": "dft", "energy_above_hull_meV_per_atom": 0, "magnetic_order": "none"}, "notes_on_the_results": {"notes": ["The face has states of its own at the Fermi level. Moments or a larger reconstruction could open a gap and lower the energy.", "HSE06 was run on a mesh that is coarse for a slab with no gap, so its band edges are less sure.", "The values leave out spin–orbit coupling, which takes the crystal's gap from 2.13 to 1.91 eV, and can move both band edges."]}, "run_times": {"this_property": ["The learned potential PET-OMat, first guess at the structure, which DFT may not use (8 atoms): 9 s on 4 vCPUs (Intel Xeon).", "The learned potential PET-OMat, screening and relaxations of candidate slabs, 3 runs (at most 128 atoms): from 64 s (1 face) to 4.2 min (14 faces) on 16 vCPUs (AMD EPYC), summing to 6.5 min.", "r²SCAN relaxation in a fixed cell, 8 runs (cell with vacuum): from 6 s (16 atoms, 24 k-points, 6 steps) to 98 s (56 atoms, 52 k-points, 5 steps) on 16 vCPUs (AMD EPYC), summing to 4.6 min.", "r²SCAN single point, 6 runs: from 12 s (16 atoms, 24 k-points, cell with vacuum) to 67 s (8 atoms, 2,755 k-points) on 4 vCPUs, summing to 3.1 min.", "r²SCAN single point, 5 runs (cell with vacuum): from 12 s (40 atoms, 14 k-points) to 48 s (64 atoms, 95 k-points) on 16 vCPUs, summing to 2.8 min.", "r²SCAN single point (32 atoms, 60 k-points, cell with vacuum): 16 s on 16 vCPUs (AMD EPYC).", "r²SCAN single point with band energies (32 atoms, 60 k-points, bands at 43 k-points, cell with vacuum): 32 s on 16 vCPUs (AMD EPYC).", "HSE06 single point with band energies (8 atoms, 192 k-points, bands at 3 k-points): 9 s on 16 vCPUs (AMD EPYC).", "r²SCAN single point with band energies, 2 runs (8 atoms, bands at 1 k-point): 7 s (192 k-points) and 7 s (98 k-points) on 4 vCPUs (AMD EPYC).", "r²SCAN single point with band energies (56 atoms, 114 k-points, bands at 27 k-points, cell with vacuum): 60 s on 16 vCPUs (AMD EPYC).", "HSE06 single point, 3 runs (cell with vacuum): from 54 s (16 atoms, 24 k-points) to 8.1 min (40 atoms, 14 k-points) on 16 vCPUs (AMD EPYC), summing to 16 min.", "Together these used 8.6 vCPU-hours.", "These runs were for 3 cuts of its faces together."]}}